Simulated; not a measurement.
{"formula": "Ta5Ge3", "space_group": "I4/mcm", "property": "core-level shift in X-ray photoemission", "of": {"line": "Ge 3d", "reference": "germanium, in space group 227"}, "method": {"name": "r²SCAN without spin–orbit coupling, with a core electron lifted to the Fermi level on one atom in a supercell of 64 atoms, and the valence electrons relaxed (ΔSCF). Our own script subtracts the reference crystal's result", "program": "VASP 6.6.1, with our DFT code and pydefect 0.10.1 for a charged supercell's images", "known_error": "In our tests on 43 lines of metals it missed the measured shifts by 0.3 eV on average, and Pd's and Pt's in intermetallics were about 0.6 too high."}, "notes": ["The reference is counted from its valence band's top, so the shift is higher than it would be from its Fermi level, by up to its gap. The reference's hole is corrected for its periodic images, and that is subtracted with it.", "The sites of Ge are numbered as the structure lists them, and a value without a site is the mean over its atoms.", "A positive shift is a higher binding energy than the reference's. The initial-state part is from the level's depth in the ground state, and the screening part is positive where the hole is screened less well than in the reference. Satellites, vibrations and surfaces are left out.", "The level's depth is from the crystal's own cell, and the screening part from two runs of the supercell with the same settings, with the hole and without. There the hole's atom is a species of its own, and the others may have softer PAW files.", "The reference was calculated at its measured structure."], "values": {"binding_energy_from_the_fermi_level_eV": 28.99, "binding_energy_shift_eV": -0.37, "initial_state_part_eV": -0.14, "screening_part_eV": -0.23, "binding_energy_from_the_fermi_level_by_site_eV": {"Ge1": 29.08, "Ge2": 28.94}, "binding_energy_shift_by_site_eV": {"Ge1": -0.28, "Ge2": -0.42}, "initial_state_part_by_site_eV": {"Ge1": -0.07, "Ge2": -0.17}, "screening_part_by_site_eV": {"Ge1": -0.2, "Ge2": -0.25}, "counted_from": "the Fermi level", "reference_counted_from": "the valence band's top"}, "structure": {"cell": {"a": 6.627, "c": 12.024}, "sites": [["Ta", "4c", 0, 0, 0], ["Ta", "16l", 0.1609, 0.6609, 0.1539], ["Ge", "4a", 0, 0, 0.25], ["Ge", "8h", 0.364, 0.864, 0]], "relaxed_in": "r²SCAN", "starting_structure": "a calculated one from the Materials Project"}, "ground_state": {"method": "r²SCAN", "program": "our DFT code", "energy_above_hull_meV_per_atom": 0, "magnetic_order": "none"}, "run_times": {"this_property": ["Our DFT code, r²SCAN DFPT permittivity and Born charges with their ground state (2 atoms, 9×9×9 k-mesh, 12×12×12 non-uniform k-mesh for the field's response in a reduced basis): 34 s on 4 vCPUs (Intel Xeon).", "pydefect, image-charge correction: 2 s on 4 vCPUs (AMD EPYC).", "Its runs, timed or not, include those on its reference."]}}